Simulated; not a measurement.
{"formula": "NaTl2CrF6", "space_group": "Fm-3m", "property": "refractive index and optical absorption", "method": {"name": "r²SCAN+U by independent particles, moved to HSE06's gap, without excitons, local fields, phonons or spin–orbit coupling", "program": "dft", "known_error": "We have no test on magnets, and in our tests on 54 other crystals with direct gaps over 1.2 eV, it missed the refractive index measured below the gap by 3% on average."}, "notes": ["In a magnet one shift for all transitions is crude, and those within an ion's own shell, which colour many such crystals, are missing. If p, d or f levels of Tl form a band edge, spin–orbit coupling mixes them, which can brighten a weak or forbidden transition, though not one that parity forbids.", "Spin–orbit coupling, which is left out, narrows the band gap by an estimated 0.10 eV, and may move the onsets by as much.", "The onsets share the error of HSE06's gap. In our tests on 44 magnetic insulators of 3d metals, HSE06 missed the measured gap, mostly an edge of absorption, by 0.7 eV on average, and was usually too wide.", "The remaining notes are on the crystal's structure and ground state.", "In our tests on five chlorides and bromides, the gap in r²SCAN with a U was up to 1.5 eV too narrow. We have tested no fluoride, whose gap may be several eV too narrow.", "r²SCAN+U can choose the wrong magnetic order, or give one to a crystal that really has none."], "caution": "The crystal's structure or ground state is in some doubt; see the notes after the results.", "structure": {"cell": {"a": 8.418}, "sites": [["Na", "4a", 0, 0, 0], ["Tl", "8c", 0.25, 0.25, 0.25], ["Cr", "4b", 0.5, 0.5, 0.5], ["F", "24e", 0.2717, 0, 0]], "relaxed_in": "r²SCAN+U (U = 1 eV on Cr)", "starting_structure": "a calculated one from the Open Quantum Materials Database"}, "values": {"refractive_index_at_long_wavelengths": 1.74, "electronic_permittivity": 3.02, "refractive_index_at_589_nm": 1.77, "abbe_number": 41, "onset_of_direct_absorption_at_1_per_μm_eV": 5.05, "onset_above_band_gap_eV": 0.32, "onset_of_direct_absorption_at_10_per_μm_eV": 6.37, "direct_absorption_at_589_nm_per_μm": 0, "efficiency_of_an_ideal_solar_cell_0.5_μm_thick_by_direct_absorption_percent": 0.0}, "ground_state": {"method": "r²SCAN+U", "program": "dft", "energy_above_hull_meV_per_atom": 0, "magnetic_order": "ferromagnetic", "kind_of_order_is_decided_in_this_method": false}, "notes_on_the_results": {"notes": ["Every transition is moved up by 1.21 eV, which makes the least direct gap 4.73 eV, as in HSE06. That is also its band gap.", "The transition across r²SCAN+U's least direct gap, at X, is forbidden or nearly so: its Kane energy 2|p|²/m is under 0.01 eV. The first transition at that point whose mean Kane energy is 1 eV or more lies 0.88 eV higher.", "Direct absorption that is under 1 per μm, but can still matter in a thick piece, begins at the least direct gap of 4.73 eV.", "Up to 12 eV, the mean ε₂, smoothed by 0.1 eV, has peaks of 5.7 at 8.9 eV, 5.9 at 9.6 eV and 2.4 at 11.0 eV.", "The remaining notes are on the crystal's structure and ground state.", "The magnetic order is undecided, since the lowest states are too close to rank with confidence.", "The gap depends on the order: in r²SCAN+U and on the same k-points, another state, with opposed spins and no net moment, has a gap that is 0.17 eV wider."]}, "run_times": {"this_property": ["HSE06 single point (10 atoms, 4×4×4 k-mesh, spin-polarised): 27 s on 16 vCPUs (AMD EPYC).", "r²SCAN+U single point with independent-particle optics (10 atoms, 432 k-points, 84 bands, k·p interpolation between the k-points, spin-polarised): 40 s on 4 vCPUs (Intel Xeon).", "r²SCAN+U single point with independent-particle optics (10 atoms, 432 k-points, 1 k-point for the optics, 24 empty bands, spin-polarised): 22 s on 4 vCPUs (Intel Xeon).", "Together these used 11 vCPU-minutes."]}}